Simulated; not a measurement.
{"formula": "KCrUO6(NO3)", "space_group": "P2_1/c", "property": "relaxed structure and formation energy", "method": {"name": "r²SCAN", "program": "dft", "known_error": "On compounds of Pa to Cm in our tests, with or without rVV10, it missed over 50 measured formation enthalpies by 0.07 to 0.08 eV per atom and 147 volumes by 2.2% on average. Its competing phases and elements may have used any of our builds. Put on one zero, their energies agreed within 0.13 meV per atom in nine of ten, but about one magnetic run in fifty ended in another state."}, "notes": ["The values with spin–orbit coupling rest on a further run, with no atom moved. All the others leave it out. With Pa to Cm we haven't tested the coupling's effect on the formation energy against measurement, and it can differ much between functionals and between programs.", "The hull is built from a list of measured and predicted phases of these elements, in the same method. Most of those were relaxed by a learned potential and then loosely by DFT, which in a few left the potential's cell as it was.", "In our tests the cohesive energies of 22 transition metals missed by 0.4 eV per atom on average, and a compound carries its elements' errors in proportion.", "In our tests the cohesive energies of Th to Cm missed by up to 1 eV per atom.", "A label such as O1 counts that element's sites, in the structure's order.", "Our list of phases has no other structure of this formula, so none was compared.", "Uranium has no stable isotope, so this crystal is radioactive.", "Where empty 5f levels set the gap, that in r²SCAN can be far narrower than a hybrid functional's, and we haven't tested it against measurement.", "With spin–orbit coupling a gap in r²SCAN is usually too narrow, so it needn't be nearer the real one than the gap without."], "caution": "Some of these results are doubtful; see the notes after them.", "values": {"formation_energy_eV_per_atom": -1.964, "energy_above_hull_meV_per_atom": 0, "cohesive_energy_eV_per_atom": 5.05, "band_gap_eV": 2.48, "gap_is_direct": false, "least_direct_gap_eV": 2.52, "density_g_per_cm3": 3.82, "volume_Å3_per_atom": 16.28, "magnetic_order": "none", "formation_energy_with_spin_orbit_eV_per_atom": -1.972, "band_gap_with_spin_orbit_eV": 2.24, "least_direct_gap_with_spin_orbit_eV": 2.24, "dimensions_of_bonding": 3, "is_polar": false, "nearest_neighbours_Å": {"N–O": 1.21, "Cr–O": 1.58, "U–O": 1.78, "K–O": 2.72}, "neighbours": {"K": "9 O at 2.72 to 3.38 Å [1 more O at 3.62 Å]", "Cr": "4 O (1 at 1.58, 1 at 1.65 and 2 at 1.66 Å) [CrO₄ tetrahedron]", "U": "7 O (2 at 1.78 to 1.79 and 5 at 2.29 to 2.52 Å, the nearest two 177° apart) [distorted UO₇ pentagonal bipyramid]", "N": "3 O (1 at 1.21, 1 at 1.27 and 1 at 1.28 Å)", "O1": "1 N at 1.21 Å and 1 K at 2.80 Å", "O2": "1 U at 1.79 Å and 2 K at 2.72 and 3.19 Å", "O3": "1 N at 1.28 Å, 1 U at 2.50 Å and 1 K at 2.84 Å", "O4": "1 N at 1.27 Å, 1 U at 2.52 Å and 1 K at 3.38 Å", "O5": "1 Cr at 1.58 Å and 1 K at 2.72 Å", "O6": "1 Cr at 1.66 Å, 1 U at 2.29 Å and 1 K at 2.88 Å", "O7": "1 Cr at 1.65 Å and 1 U at 2.30 Å", "O8": "1 Cr at 1.66 Å, 1 U at 2.31 Å and 1 K at 3.33 Å", "O9": "1 U at 1.78 Å and 1 K at 2.81 Å"}, "shortest_distances_of_other_pairs_Å": {"Cr–U": 3.74, "K–Cr": 3.89, "K–U": 3.96}, "lowest_mixture_of_other_formulas": [{"formula": "CrUO6", "space_group": "C2", "share_of_atoms": 0.615, "formation_energy_eV_per_atom": -2.488, "structure_is_from": "our own calculations"}, {"formula": "KNO3", "space_group": "Pnma", "share_of_atoms": 0.385, "formation_energy_eV_per_atom": -1.059, "structure_is_from": "the Materials Project"}], "energy_above_that_mixture_meV_per_atom": -26}, "structure": {"cell": {"a": 10.026, "b": 7.225, "c": 14.292, "beta": 125.16}, "sites": [["K", "4e", 0.1831, 0.0545, 0.1849], ["Cr", "4e", 0.3618, 0.5681, 0.312], ["U", "4e", 0.3149, 0.7038, 0.0389], ["N", "4e", 0.1223, 0.133, 0.4229], ["O", "4e", 0.0362, 0.235, 0.8719], ["O", "4e", 0.1278, 0.6703, 0.4731], ["O", "4e", 0.1702, 0.0231, 0.378], ["O", "4e", 0.1714, 0.0929, 0.5249], ["O", "4e", 0.2321, 0.0933, 0.7666], ["O", "4e", 0.3218, 0.6972, 0.2021], ["O", "4e", 0.3529, 0.6993, 0.4029], ["O", "4e", 0.4529, 0.5232, 0.624], ["O", "4e", 0.4984, 0.0778, 0.3885]], "relaxed_in": "r²SCAN", "before_relaxation": {"source": "a calculated one from the Materials Project", "space_group": "P2_1/c", "cell": {"a": 10.272, "b": 7.33, "c": 14.416, "beta": 124.5}, "sites": [["K", "4e", 0.1841, 0.0613, 0.1842], ["Cr", "4e", 0.3688, 0.5704, 0.3157], ["U", "4e", 0.317, 0.6995, 0.0391], ["N", "4e", 0.1343, 0.1416, 0.4311], ["O", "4e", 0.0532, 0.2228, 0.8836], ["O", "4e", 0.1283, 0.684, 0.4739], ["O", "4e", 0.1759, 0.0309, 0.3826], ["O", "4e", 0.1845, 0.0986, 0.5331], ["O", "4e", 0.2391, 0.0887, 0.7711], ["O", "4e", 0.3313, 0.6947, 0.204], ["O", "4e", 0.3562, 0.705, 0.4048], ["O", "4e", 0.4506, 0.5266, 0.6196], ["O", "4e", 0.496, 0.0791, 0.3885]]}}, "notes_on_the_results": {"notes": ["DFT reaches this structure both by itself and after a learned potential has taken the relaxation's first steps. No distortion of lower symmetry was looked for, except any that an order of spins or orbitals brings, so the crystal may be unstable against one.", "Through its 4 O, Cr shares corners with 3 U. Through its 7 O, U shares an edge with 1 N, and corners with 3 Cr. Through its 3 O, N shares an edge with 1 U. That count leaves out K.", "The formation energy is relative to bcc K, antiferromagnetic bcc Cr, α-U, N₂ molecules and O₂ molecules.", "The relaxed crystal is itself among the listed phases, one from the Materials Project, and the Materials Project or the COD lists a sample in its space group.", "No moments survive from a start with parallel spins.", "The band gap is indirect, from Γ to a point near k = (0.17, 0.37, 0). The least direct gap lies at a point near k = (0, 0.18, 0). Here k is in the reciprocal axes of the conventional cell.", "Its band edges weren't searched for again with spin–orbit coupling, so its gap with that may be too wide."]}, "run_times": {"relaxation_and_ground_state": ["The learned potential PET-OMat, first guess at the structure, which DFT may not use (52 atoms): 22 s on 4 vCPUs (AMD EPYC).", "r²SCAN single point, 4 runs (52 atoms): from 14 s (12 k-points) to 26 s (12 k-points, spin-polarised) on 16 vCPUs (AMD EPYC), summing to 78 s.", "r²SCAN relaxation, 2 runs (52 atoms, 12 k-points): 3.0 min (8 steps) and 3.3 min (10 steps) on 16 vCPUs (AMD EPYC).", "r²SCAN single point with band energies, 2 runs (52 atoms, 12 k-points): 42 s (bands at 38 k-points) and 50 s (bands at 59 k-points) on 16 vCPUs (AMD EPYC).", "r²SCAN+SOC single point with band energies (52 atoms, 12 k-points, bands at 15 k-points): 43 s on 16 vCPUs (AMD EPYC).", "Together these used 2.7 vCPU-hours."]}}